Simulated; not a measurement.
{"formula": "CaLa5In4", "space_group": "P4/mmm", "property": "orbital make-up of the electronic states", "method": {"name": "r²SCAN, with Löwdin's projections of the states", "program": "our DFT code", "known_error": "In our tests on 61 crystals, our DFT code and VASP agreed within 0.05 eV on a centre and 1 point on a share nine times in ten, but another choice of orbitals often changes a share by 10 to 60% of itself, and typically moves a centre by 0.1 eV, or by 0.3 for an early metal's d and 0.7 for a metal's p."}, "notes": ["Our DFT code projects the states on free atoms' orbitals, made orthogonal by Löwdin's method, and our own script averages over energy, so counts and shares are approximate.", "A shell's centre is the mean energy of the middle 80% of its filled states, over all its element's atoms, and its marks are the means around their 10% and 90% points. Its count includes its share of the bonds, so a formally empty shell has one too.", "Energies are from the Fermi level, and states are counted down to −12 eV, or −17 for La 5d, In 5s and In 5p. A shell may have gaps between its marks, so its centre is a mean and needn't be a level. Weight in a distant band can pull a mark far out, and the centre too.", "Densities of states are of both spins, and are converged to about 5%, except beside narrow peaks and in dips. Those at the Fermi level are averaged over about 0.1 eV, so beside a steep edge they take in its tail.", "The rest of the states lies in shells that aren't named, such as most elements' outer s, or in no orbital, as between the atoms. Most metals' empty p shells aren't projected on, so their neighbours' counts and shares take in part of that weight.", "The empty d shell of Ca is projected on for the shares, and not for the counts.", "The d shells of Ca and La are wide enough to take in part of the neighbours' states, so their weight in the filled states and at the Fermi level can be too high.", "The f shell of La is empty in the free atom, so its count is mixed in from other states, and its weight in the filled states and at the Fermi level depends much on the projection.", "These states are calculated without spin–orbit coupling, which would split In 5p.", "The remaining notes are on the crystal's structure and ground state.", "r²SCAN can give a metal moments that are too large, or that the real one lacks, and can choose the wrong order."], "structure": {"cell": {"a": 3.992, "c": 20.632}, "sites": [["Ca", "1a", 0, 0, 0], ["La", "1d", 0.5, 0.5, 0.5], ["La", "2h", 0.5, 0.5, 0.123], ["La", "2h", 0.5, 0.5, 0.3106], ["In", "2g", 0, 0, 0.2131], ["In", "2g", 0, 0, 0.4054]], "relaxed_in": "r²SCAN", "starting_structure": "a calculated one from the Alexandria database"}, "values": {"filled_shells": {"La 5d": {"electrons_per_atom": 2.3, "centre_eV": -1.44, "lower_mark_eV": -4.8, "upper_mark_eV": -0.2}, "La 4f": {"electrons_per_atom": 0.1, "centre_eV": -0.85, "lower_mark_eV": -2.9, "upper_mark_eV": -0.1}, "In 5s": {"electrons_per_atom": 1.2, "centre_eV": -5.34, "lower_mark_eV": -6.2, "upper_mark_eV": -3.6}, "In 5p": {"electrons_per_atom": 2.0, "centre_eV": -1.44, "lower_mark_eV": -3.3, "upper_mark_eV": -0.4}}, "states_at_the_fermi_level_per_eV_per_atom": 0.78, "mean_states_per_eV_per_atom_in_ranges_from_the_fermi_level": {"−1.5 to 0 eV": 0.85, "−0.3 to 0 eV": 0.96, "0 to 0.3 eV": 0.6, "0 to 1.5 eV": 1.28}, "shares_at_the_fermi_level_percent": {"La 5d": 58, "In 5p": 19, "Ca 3d": 7, "La 4f": 6, "In 5s": 2, "the rest": 7}, "states_at_the_fermi_level_per_eV_per_atom_of_its_element": {"Ca 3d": 0.53, "La 5d": 0.91, "La 4f": 0.097, "In 5s": 0.045, "In 5p": 0.38}}, "ground_state": {"method": "r²SCAN", "program": "our DFT code", "energy_above_hull_meV_per_atom": 94, "magnetic_order": "antiferromagnetic"}, "notes_on_the_results": {"notes": ["Within 1.5 eV of the Fermi level the density of states, per eV and atom and averaged over about 0.1 eV, is highest (1.99) at +1.00 eV. Within 1.5 eV of the Fermi level it is lowest (0.55) at +0.15 eV."]}, "run_times": {"this_property": ["Our DFT code, r²SCAN single point with density of states, 2 runs (10 atoms, 243 k-points, 1,156-point k-mesh for the density of states, spin-polarised): 2.0 to 2.6 min each on 16 vCPUs (AMD EPYC).", "Of these, the runs added for the analysis of the shells (methods run: r²SCAN) used 32 vCPU-minutes.", "Of these, the runs added for the analysis of the Fermi level (methods run: r²SCAN) used 41 vCPU-minutes.", "A calculation may also rest on runs that weren't added for it."]}}